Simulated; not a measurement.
{"formula": "CuAl6(PO4)4(OH)8·4H2O", "space_group": "P-1", "property": "Bader charges", "method": {"name": "r²SCAN+U (U = 3 eV on Cu), with Bader's analysis of the density", "program": "our DFT code", "known_error": "In our tests on over 100 crystals, our DFT code's and VASP's mean charges of an element differed by 0.01 e in the median, and by about 0.3 e at most, in perchlorates, where our DFT code's match a calculation with all the electrons."}, "notes": ["Sites are numbered by element in the order of the structure's list, and are given only where an element's atoms differ by 0.05 e or more.", "A Bader charge is not an oxidation state: in a salt it's usually smaller, and in an alloy it also counts how the atoms share the space.", "Our own script averages the atoms' charges, and gives any maximum of the density on a bond between two like atoms of a non-metal or metalloid to those atoms.", "The remaining notes are on the crystal's structure and ground state.", "In our tests on ten oxides and oxychlorides of divalent Cu, the gap in r²SCAN with a U missed measured ones by 0.4 eV on average, and was from 1.0 too narrow to 0.4 too wide.", "r²SCAN+U can choose the wrong magnetic order, or give one to a crystal that really has none."], "caution": "The crystal's structure or ground state is in some doubt; see the notes after the results.", "structure": {"cell": {"a": 7.403, "b": 7.625, "c": 9.886, "alpha": 68.37, "beta": 69.69, "gamma": 65.15}, "sites": [["Cu", "1a", 0, 0, 0], ["Al", "2i", 0.2446, 0.5019, 0.2429], ["Al", "2i", 0.2446, 0.8155, 0.7262], ["Al", "2i", 0.2866, 0.1751, 0.7514], ["H", "2i", 0.0131, 0.6567, 0.0838], ["H", "2i", 0.1297, 0.9337, 0.2594], ["H", "2i", 0.175, 0.1641, 0.5437], ["H", "2i", 0.1463, 0.151, 0.1771], ["H", "2i", 0.3462, 0.8152, 0.9503], ["H", "2i", 0.3501, 0.8833, 0.4073], ["H", "2i", 0.4052, 0.0839, 0.3317], ["H", "2i", 0.4296, 0.3011, 0.4291], ["P", "2i", 0.1595, 0.6131, 0.5406], ["P", "2i", 0.3499, 0.3854, 0.9434], ["O", "2i", 0.0119, 0.7201, 0.1534], ["O", "2i", 0.0623, 0.0677, 0.2012], ["O", "2i", 0.0659, 0.3648, 0.387], ["O", "2i", 0.1981, 0.6565, 0.3703], ["O", "2i", 0.2148, 0.5898, 0.8665], ["O", "2i", 0.2132, 0.7721, 0.5656], ["O", "2i", 0.235, 0.0752, 0.6278], ["O", "2i", 0.2651, 0.9143, 0.8767], ["O", "2i", 0.2715, 0.3557, 0.1137], ["O", "2i", 0.2993, 0.4031, 0.6044], ["O", "2i", 0.3293, 0.2204, 0.9043], ["O", "2i", 0.4237, 0.6321, 0.0984], ["O", "2i", 0.4248, 0.9565, 0.3156], ["O", "2i", 0.4646, 0.2921, 0.3269]], "relaxed_in": "r²SCAN+U (U = 3 eV on Cu)", "starting_structure": "a measured one from the Crystallography Open Database"}, "values": {"mean_charges_e": {"Cu": 1.26, "Al": 2.61, "H": 0.64, "P": 3.91, "O": -1.53}, "charges_of_unlike_sites_e": {"H1": 0.6, "H2": 0.65, "H3": 0.63, "H4": 0.66, "H5": 0.65, "H6": 0.65, "H7": 0.64, "H8": 0.61, "O1": -1.39, "O2": -1.31, "O3": -1.62, "O4": -1.62, "O5": -1.63, "O6": -1.62, "O7": -1.5, "O8": -1.41, "O9": -1.62, "O10": -1.63, "O11": -1.63, "O12": -1.61, "O13": -1.34, "O14": -1.46}, "mean_basin_volumes_Å3": {"Cu": 9.7, "Al": 3.2, "H": 1.6, "P": 2.7, "O": 14.0}}, "ground_state": {"method": "r²SCAN+U", "program": "our DFT code", "energy_above_hull_meV_per_atom": 0, "magnetic_order": "ferromagnetic", "kind_of_order_is_decided_in_this_method": false}, "notes_on_the_results": {"notes": ["The remaining notes are on the crystal's structure and ground state.", "Learned potentials relaxed some other structures of this formula and put them higher, and DFT didn't calculate them, so one may still be lower.", "The magnetic order is undecided, since the lowest states are too close to rank with confidence. The spins lie 7.4 Å or more apart and hardly couple, so they would be paramagnetic at all but the lowest temperatures."]}, "run_times": {"this_property": ["Our DFT code, r²SCAN+U single point with Bader charges (55 atoms, 96 k-points, spin-polarised): 3.2 min on 16 vCPUs (Intel Xeon)."]}}